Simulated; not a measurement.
{"formula": "SrWON2", "space_group": "P1", "property": "point defect", "of": {"defect": "N vacancy", "site": ["N", "1a", 0.2609, 0.7146, 0.7431]}, "method": {"name": "HSE06 supercell at one k-point, with the atoms held where r²SCAN left them after a search in PBEsol, and corrected for its size", "program": "VASP 6.6.1, with our DFT code for the band gap and the permittivities, and pydefect 0.10.1 for the correction", "known_error": "Seven anion vacancies' levels were 0.5 eV from measured ones on average."}, "notes": ["A shallow level's depth isn't the hybrid's own, since the model takes its mass and permittivity from the study in r²SCAN."], "caution": "Some of these results are doubtful; see the notes after them.", "values": {"host_band_gap_eV": 1.41, "stable_charges": [3, 1, 0], "further_charges_may_be_stable": true, "transition_levels": [{"charges": "+3/+1", "above_valence_band_eV": 1.04, "below_conduction_band_eV": 0.37}, {"charges": "+1/0", "above_valence_band_eV": 1.41, "below_conduction_band_eV": 0.0, "kind": "shallow donor"}]}, "structure": {"cell": {"a": 5.613, "b": 5.664, "c": 9.802, "alpha": 74.53, "beta": 73.71, "gamma": 60.72}, "sites": [["Sr", "1a", 0, 0, 0], ["Sr", "1a", 0.2345, 0.2729, 0.2445], ["Sr", "1a", 0.4874, 0.5349, 0.4836], ["Sr", "1a", 0.7432, 0.7678, 0.7451], ["W", "1a", 0.1028, 0.1576, 0.6115], ["W", "1a", 0.386, 0.3946, 0.8575], ["W", "1a", 0.6352, 0.6164, 0.1075], ["W", "1a", 0.8409, 0.9211, 0.3731], ["O", "1a", 0.2469, 0.7507, 0.2658], ["O", "1a", 0.2693, 0.1867, 0.7797], ["O", "1a", 0.4949, 0.0039, 0.036], ["O", "1a", 0.773, 0.7159, 0.2675], ["N", "1a", 0.0091, 0.5044, 0.5214], ["N", "1a", 0.2609, 0.7146, 0.7431], ["N", "1a", 0.4762, 0.5272, 0.0013], ["N", "1a", 0.5114, 1.0057, 0.5053], ["N", "1a", 0.7396, 0.2472, 0.2466], ["N", "1a", 0.7596, 0.2258, 0.7665], ["N", "1a", 0.9836, 0.507, 1.0007], ["N", "1a", 0.9972, 0.029, 0.4967]], "relaxed_in": "r²SCAN", "starting_structure": "a calculated one from the Open Quantum Materials Database"}, "ground_state": {"method": "r²SCAN", "program": "our DFT code", "energy_above_hull_meV_per_atom": 0, "magnetic_order": "none"}, "notes_on_the_results": {"notes": ["Charges from +3 to +1 were calculated, in a supercell of 60 atoms whose images lie 9.7 Å apart. There, at one mean-value k-point, away from Γ, VASP relaxed six defect structures with PBEsol, and then, with r²SCAN, the best at each charge that the defect held. A relaxation stops, often at its first step in the second functional, once it is predicted to gain under 4 meV more in the first or 8 meV in the second, and that gain is counted. One that runs out of steps may have up to 50 meV left. The size correction (after Kumagai and Oba) uses a static permittivity of 26 to 74 by axis. Of three sites it is on the one that is lowest at a charge of +3, by 0.04 and 0.75 eV in PBEsol. Its other charges were started only there, and on another site its levels may differ. Of the eight sites that N has, only three were calculated.", "VASP then ran HSE06 on three of the defect's structures and on the perfect cell, with the atoms held. Those are the states that were stable in r²SCAN or might become so, and the hybrid hasn't tested any other charge. The valence-band top is the perfect cell's highest level, moved by r²SCAN's step from its k-point to the true top, and the gap of 1.4 eV is HSE06's by our DFT code. These values leave out spin–orbit coupling, which narrows the ground state's gap by 0.02 eV.", "As the Fermi level rises through the gap, the defect's charge goes from +3 to +1, then 0. (+3/+1) lies 1.04 eV above the valence-band top and 0.37 eV below the conduction-band bottom. It takes more than one electron at once, but there the charge +2 lies 0.02 eV higher, so near that a negative U isn't shown. (+1/0) is shallow: no supercell had that charge, and a hydrogen-like model with a calculated band mass of 0.61 free-electron masses binds it by under 0.01 eV. No negative state was found to be stable in the gap.", "Counting from the valence-band top, the study from r²SCAN's energies, in the same gap, has (+3/+2) at 1.00 eV; (+2/+1) at 1.02 eV; (+1/0) shallow, under 0.01 eV from the conduction-band bottom by a hydrogen-like model.", "At a charge of +3, its nearest W (at first 1.77 Å away) moves about 0.4 Å outwards. At a charge of +1, its nearest W (at first 1.77 Å away) moves about 0.35 Å outwards.", "No run was made at a charge of 0, so a deeper state there isn't ruled out. No run was made at a negative charge, since the search stops where PBEsol shows no level of the defect's own for more electrons, so such a state isn't ruled out.", "The study in r²SCAN has these doubts, which the hybrid hasn't tested. With the Fermi level at the valence-band top, O on N's site and a distant vacancy of O together cost 1.0 eV less, so there this vacancy may turn into such a pair.", "The remaining notes are on the crystal's structure and ground state.", "At its size, the gap in r²SCAN is typically 20 to 40% too narrow, by our tests, and can be under half the real one."]}, "run_times": {"this_property": ["Our DFT code, r²SCAN single point (20 atoms, 32 k-points): 16 s on 4 vCPUs (AMD EPYC).", "Our DFT code, HSE06 single point with band energies (20 atoms, 75 k-points, bands at 1 k-point): 3.2 min on 32 vCPUs (AMD EPYC).", "Our DFT code, r²SCAN single point with band energies (20 atoms, 75 k-points, bands at 4 k-points): 12 s on 16 vCPUs (AMD EPYC).", "Our DFT code, r²SCAN DFPT Γ-point phonons, permittivity and Born charges with their ground state (20 atoms, 108 k-points, further k-points of its own for the field's response): 4.7 min on 16 vCPUs (AMD EPYC).", "pydefect, finite-size charge corrections, 13 runs: 2 to 3 s each on 4 vCPUs, summing to 30 s.", "Its runs, timed or not, include those on the perfect crystal, and the semilocal search for the defect's structures."]}}